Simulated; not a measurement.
{"formula": "Ba3Au4Sb4", "space_group": "Immm", "property": "relaxed structure and formation energy", "method": {"name": "r²SCAN+rVV10", "program": "dft"}, "notes": ["A learned potential took the relaxation's first steps, and DFT finished it. No distortion of lower symmetry was looked for, except any that an order of spins or orbitals brings, so the crystal may be unstable against one.", "The values with spin–orbit coupling rest on a further run, with no atom moved. All the others leave it out.", "The hull is built from a list of measured and predicted phases of these elements, in the same method. Most of those were relaxed by a learned potential and then loosely by DFT, which in a few left the potential's cell as it was.", "In our tests the cohesive energies of 22 transition metals missed by 0.4 eV per atom on average, and a compound carries its elements' errors in proportion.", "The states at the Fermi level are averaged over about 0.1 eV.", "A label such as Ba1 counts that element's sites, in the structure's order.", "The formation energy is relative to bcc Ba, fcc Au and rhombohedral Sb."], "caution": "Some of these results are doubtful; see the notes after them.", "values": {"formation_energy_eV_per_atom": -0.812, "energy_above_hull_meV_per_atom": 70, "cohesive_energy_eV_per_atom": 3.82, "band_gap_eV": 0.0, "states_at_fermi_level_per_eV_per_atom": 0.3, "unenhanced_sommerfeld_coefficient_mJ_per_K2_per_mol_of_atoms": 0.72, "density_g_per_cm3": 8.79, "volume_Å3_per_atom": 28.98, "magnetic_order": "none", "formation_energy_with_spin_orbit_eV_per_atom": -0.817, "band_gap_with_spin_orbit_eV": 0.0, "states_at_fermi_level_with_spin_orbit_per_eV_per_atom": 0.3, "dimensions_of_bonding": 3, "is_polar": false, "nearest_neighbours_Å": {"Au–Au": 2.72, "Au–Sb": 2.72, "Ba–Au": 3.63, "Ba–Sb": 3.63}, "neighbours": {"Ba1": "4 Sb at 3.63 Å and 8 Au at 3.64 Å", "Ba2": "6 Au (2 at 3.63 and 4 at 3.64 Å) and 8 Sb (4 at 3.63, 2 at 3.76 and 2 at 3.77 Å)", "Au1": "1 Au at 2.72 Å, 2 Sb at 2.75 Å and 6 Ba (2 at 3.63 and 4 at 3.64 Å)", "Au2": "5 Sb (1 at 2.72, 2 at 2.84 and 2 at 2.85 Å) and 4 Ba at 3.64 Å", "Sb1": "4 Au (2 at 2.84 and 2 at 2.85 Å), 4 Sb at 3.37 Å and 4 Ba (2 at 3.76 and 2 at 3.77 Å) [distorted cuboctahedron]", "Sb2": "3 Au (1 at 2.72 and 2 at 2.75 Å) and 6 Ba at 3.63 Å"}, "lowest_mixture_of_other_formulas": [{"formula": "BaAuSb", "space_group": "P6_3/mmc", "share_of_atoms": 0.545, "formation_energy_eV_per_atom": -1.061, "structure_is_from": "the Materials Project"}, {"formula": "BaAu2Sb2", "space_group": "P2_1/m", "share_of_atoms": 0.455, "formation_energy_eV_per_atom": -0.668, "structure_is_from": "the Materials Project"}], "energy_above_that_mixture_meV_per_atom": 70}, "structure": {"cell": {"a": 4.758, "b": 4.777, "c": 28.05}, "sites": [["Ba", "2a", 0, 0, 0], ["Ba", "4j", 0.5, 0, 0.146], ["Au", "4i", 0, 0, 0.4515], ["Au", "4j", 0.5, 0, 0.3055], ["Sb", "4i", 0, 0, 0.2498], ["Sb", "4j", 0.5, 0, 0.4024]], "relaxed_in": "r²SCAN+rVV10", "before_relaxation": {"source": "a calculated one from the Alexandria database", "space_group": "Immm", "cell": {"a": 4.848, "b": 4.877, "c": 28.234}, "sites": [["Ba", "2a", 0, 0, 0], ["Ba", "4j", 0.5, 0, 0.147], ["Au", "4i", 0, 0, 0.4507], ["Au", "4j", 0.5, 0, 0.3047], ["Sb", "4i", 0, 0, 0.2503], ["Sb", "4j", 0.5, 0, 0.4023]]}}, "notes_on_the_results": {"notes": ["Another structure of this formula, one from Alexandria in space group C2/m, lies 27 meV per atom below the crystal. That structure has a formation energy of −0.839 eV per atom and 28.9 Å³ per atom, and is listed with 11 atoms in its primitive cell. On its own mesh of k-points, that structure's gap is zero in r²SCAN+rVV10.", "No lower state came from starting with parallel or opposed spins."], "on_the_method": {"known_error": "On compounds with a large volume per atom in our tests, it missed measured formation enthalpies by 0.06 eV per atom and volumes by 1.7% on average. Its competing phases and elements may have used any of our builds. Put on one zero, their energies agreed within 0.13 meV per atom in nine of ten, but about one magnetic run in fifty ended in another state."}}, "run_times": {"relaxation_and_ground_state": ["The learned potential PET-MAD, first guess at the structure, which DFT may not use (11 atoms): 10 s on 4 vCPUs (AMD EPYC).", "r²SCAN+rVV10 single point, 3 runs (11 atoms): from 18 s (25 k-points, spin-polarised) to 21 s (128 k-points, light settings) on 4 vCPUs (Intel Xeon), summing to 59 s.", "r²SCAN+rVV10 single point, 11 runs: from 8 s (11 atoms, 240 k-points, light settings) to 93 s (22 atoms, 120 k-points, spin-polarised, light settings) on 16 vCPUs, summing to 5.3 min.", "r²SCAN+rVV10 relaxation (11 atoms, 120 k-points, 5 steps): 17 s on 16 vCPUs (Intel Xeon).", "r²SCAN+rVV10 single point with band energies (11 atoms, 128 k-points, bands at 156 k-points): 26 s on 16 vCPUs (Intel Xeon).", "r²SCAN+rVV10 single point with density of states (11 atoms, 72 k-points, 576-point k-mesh for the density of states): 18 s on 16 vCPUs (Intel Xeon).", "r²SCAN+rVV10+SOC single point with density of states (11 atoms, 72 k-points, 576-point k-mesh for the density of states): 74 s on 16 vCPUs (Intel Xeon).", "Together these used 2.1 vCPU-hours."]}}